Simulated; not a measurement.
{"formula": "ZnCoF6", "space_group": "R-3", "property": "band gap and magnetic moments under pressure", "method": {"name": "r²SCAN+U (U = 2.3 eV on Co), from cells of slightly less and more volume with the shape and atoms relaxed, at 0 K", "program": "dft", "known_error": "In our tests of r²SCAN on nine mostly stiff crystals without moments, the gap's dE/d ln V was on average 1.0 eV from the measured one and its dE/dP 7 meV per GPa, though a soft crystal's error per GPa can be many times that, and those tests say nothing of a magnet's slopes."}, "notes": ["The remaining notes are on the crystal's structure and ground state.", "In our tests on five chlorides and bromides, the gap in r²SCAN with a U was up to 1.5 eV too narrow. We have tested no fluoride, whose gap may be several eV too narrow.", "r²SCAN+U can choose the wrong magnetic order, or give one to a crystal that really has none."], "structure": {"cell": {"a": 4.887, "c": 13.047}, "sites": [["Zn", "3a", 0, 0, 0], ["Co", "3b", 0, 0, 0.5], ["F", "18f", 0.0201, 0.3097, 0.5787]], "relaxed_in": "r²SCAN+U (U = 2.3 eV on Co)", "starting_structure": "a calculated one from the Materials Project"}, "values": {"gap_slope_with_pressure_meV_per_GPa": -36.1, "gap_slope_with_log_volume_eV": 1.44, "least_direct_gap_slope_with_log_volume_eV": 1.23, "log_moment_slope_with_log_volume": 0.26, "hydrostatic_bulk_modulus_GPa": 40.0}, "ground_state": {"method": "r²SCAN+U", "program": "dft", "energy_above_hull_meV_per_atom": 0, "band_gap_eV": 2.02, "magnetic_order": "antiferromagnetic"}, "notes_on_the_results": {"notes": ["With 2% less and more volume (steps of 0.02 in ln V), and the shape and atoms relaxed, in the same magnetic order, the pressure changes by +0.86 and −0.74 GPa, which is a bulk modulus of 40.0 GPa. Each 1% of volume changes a by 0.50% and c by −0.01%.", "The r²SCAN+U gap changes by −30 meV when squeezed and by +28 meV when stretched, so dE/d ln V is 1.44 eV and dE/dP is −36.1 meV per GPa.", "The least direct gap changes by −26 meV when squeezed and by +23 meV when stretched, so its dE/d ln V is 1.23 eV and its dE/dP is −30.8 meV per GPa.", "The integral of the spin density's size, which is 0.17 μB per atom, changes by −0.52% when squeezed and by +0.53% when stretched, so d ln m/d ln V is 0.26."]}, "run_times": {"this_property": ["r²SCAN+U relaxation in a fixed cell, 5 runs (16 atoms, 256 k-points, spin-polarised): from 10 s (1 step) to 22 s (4 steps) on 16 vCPUs (AMD EPYC), summing to 89 s.", "r²SCAN+U single point with band energies, 3 runs (16 atoms, 256 k-points, bands at 32 k-points, spin-polarised): 9 to 14 s each on 16 vCPUs (AMD EPYC), summing to 34 s.", "Together these used 33 vCPU-minutes."]}}